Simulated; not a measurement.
{"property": "adsorption energy", "adsorbate": "InMe3", "adsorbate_name": "trimethylindium", "adsorbate_formula": "C3H9In", "surface": "bare Al(111)", "series": ["Adsorption of the compounds MMe3 on bare Al(111), changing the central atom M", "Adsorption of InMe3 on the close-packed faces of bare metals, changing the metal"], "definition": "The energy of the slab with one adsorbate, less those of the relaxed clean slab and the free adsorbate, so that a negative one means binding. It has no zero-point, thermal or spin–orbit term.", "method": "Plane-wave PAW DFT, with a dipole correction and Gaussian smearing of 0.2 eV, extrapolated to none. r²SCAN+rVV10 relaxed the slabs at a cutoff of 570 eV with a shifted 2×2 mesh, and their energies are single points with a Γ-centred 3×3 mesh. rev-vdW-DF2 and vdW-DF2 each relaxed the lowest structure and its references again, with no search of its own (so a looser form may be lower in it) and with the slab scaled to its own lattice, at 510 eV (570 for vdW-DF2). The free adsorbate is in a box, at Γ with 0.01 eV of smearing, relaxed from a conformer that the learned potential OrbMol chose. The DFT code's cutoffs are the middle of a smooth edge, and its single points have its search for lower electronic states. The slab's runs have no spin.", "slab": "The slab was cut from the bulk crystal, with 4 atomic layers. The lowest 2 are held at the bulk's places. Its cell has 64 Al, and one adsorbate on one side, which is 0.91 per nm².", "search": "The learned potential PET-MAD with D3 and another learned potential proposed poses from 240 starts and 48 further moves. DFT took a few steps in 11 trials, and went on to relax 4. The search was for the whole molecule, and didn't look for its reactions, whose products may lie much lower. Starts were put in contact, so a barrier may lie between the gas and a structure here.", "known_errors": "Against 16 measured energies of NH₃ and small organic molecules on Cu, Ag, Au and Pt, r²SCAN+rVV10 failed our check. It missed them by 0.22 eV on average (31% of their mean), always binding too strongly, and changes between like cases by 0.22 eV (42%). The other methods' errors in the energies were 11% in rev-vdW-DF2, 34% in vdW-DF2 and 55% in RPBE (4 cases). None of those adsorbates had In. Against the RPA on its own structures, on Cu, Ru, Mo and TiN, r²SCAN+rVV10 bound molecules more strongly by 0.42 eV on average (44%, in 38 cases), and atoms and radicals by 0.45 eV (12%, in 17). rev-vdW-DF2 did so by 21% and 13%. In 70 random cases, two searches that were at least as thorough as this one differed by over 0.05 eV in five (by up to 1.2 eV, or about 50%), and in a sixth only one of them found a minimum with the molecule whole. So a lower structure is missed in a few per cent or more. In 25 cases, 1.3 to 2 times the area moved the energy by 0.02 eV on average (1%), and 0.19 at most. On ten metallic faces two more held layers moved CO's and O's energies by 0.06 eV on average (2%), and by 0.13 at most.", "adsorption_energy_eV": {"r²SCAN+rVV10": -0.76, "rev-vdW-DF2": -0.73, "vdW-DF2": -0.57}, "agreement": "The 3 functionals agree on the sign. They span 0.19 eV, or 25% of r²SCAN+rVV10's value.", "lower_product_from_another_start": {"about": "So in r²SCAN+rVV10 the whole adsorbate is at best metastable. The barrier to this wasn't calculated and may be high, and other products may lie lower.", "binding": "It is split into C2H6In (bonded to the surface's Al) and CH3 (bonded to the surface's Al). Within the adsorbate 1 In–C bond opened.", "energy_from_the_same_zero_eV": {"r²SCAN+rVV10": -1.15, "rev-vdW-DF2": -1.17, "vdW-DF2": -1.02}}, "log10_of_the_desorption_rate_per_s": {"about": "Only an estimate, which takes the binding energy for the barrier. Its prefactor of 1e16 per second is assumed, and could be off by two or three powers of ten. Each 0.1 eV of error in the energy is about another, and r²SCAN+rVV10 mostly binds too strongly, so the true rate is probably higher, and may lie outside the range. A reaction may come first.", "150 °C": {"r²SCAN+rVV10": 7, "range_over_the_functionals": [7, 9]}, "300 °C": {"r²SCAN+rVV10": 9, "range_over_the_functionals": [9, 11]}}, "in_r²SCAN+rVV10": {"geometry": {"about": "A bond here is a distance within 0.4 Å of the sum of two covalent radii, or 0.3 Å with H, and a partial one within about 0.7 Å.", "binding": "Its In is near enough to the surface's Al for a long or partial bond.", "bonds_to_the_surface": {"adsorbate In (which had bonds to 3 C) to surface Al": {"ang": [3.16], "bond_index_ICOBI": [0.19]}}, "height_of_its_lowest_In_over_the_outermost_Al_ang": 2.76, "its_most_changed_bonds_free_and_adsorbed_ang": {"In–C": [[2.169, 2.207], [2.169, 2.206], [2.169, 2.205]]}, "angles_free_and_adsorbed_deg": {"at its bonded In": [[119.3, 120.0, 120.7], [113.4, 113.4, 113.7]]}, "largest_move_in_the_slab_but_for_H_ang": {"Al": 0.03}, "shortest_distance_to_its_periodic_images_ang": 5.78}, "parts_of_the_energy_eV": {"straining_the_slab": 0.0, "straining_the_adsorbate": 0.32, "between_its_periodic_images_without_the_slab": 0.0, "joining_the_two_in_those_shapes": -1.08}, "rVV10's_term_within_the_whole_eV": -0.36, "bader_charges_e": {"warning": "Some basins in these runs were ill defined or lay off the nuclei, so these charges are less sure than usual.", "net_on_the_adsorbate's_atoms": -0.25, "at_its_closest_bonds_before_and_after": {"adsorbate In (which had bonds to 3 C)": [1.23, 1.01], "surface Al": [0.01, 0.07]}}, "dipole_of_the_free_adsorbate_debye": 0.01, "work_function_clean_and_covered_eV": [4.17, 4.31], "structure": {"about": "In Å, from the slab's nearest atom, with z along the outward normal.", "cell_ang": [[11.281, 0.0, 0.0], [-5.641, 9.77, 0.0], [0.0, 0.0, 28.0]], "adsorbate": ["In 0.04 1.60 2.72", "C 1.89 2.65 3.31", "H 1.88 2.62 4.40", "H 1.90 3.69 2.99", "H 2.79 2.15 2.95", "C 0.02 -0.53 3.30", "H 0.90 -1.07 2.95", "H -0.88 -1.05 2.97", "H 0.04 -0.52 4.40", "C -1.81 2.67 3.28", "H -1.80 2.66 4.38", "H -1.82 3.71 2.95", "H -2.71 2.17 2.94"], "nearest_atoms_of_the_slab": ["Al 0.00 0.00 0.00", "Al 1.42 2.46 0.00", "Al -1.41 2.45 -0.01", "Al 1.42 -2.44 -0.05", "Al 4.24 2.45 -0.05", "Al -4.23 2.45 -0.05", "Al -1.41 -2.44 -0.05", "Al -2.82 4.89 -0.05", "Al 2.83 4.89 -0.05", "Al 2.83 0.00 -0.05", "Al -2.82 0.00 -0.05", "Al 0.00 4.90 -0.04"]}}, "as_the_other_functionals_relaxed_it": {"rev-vdW-DF2": {"lattice_longer_by_percent": 1.3, "distance_from_its_In_to_Al_ang": 3.21}, "vdW-DF2": {"lattice_longer_by_percent": 2.6, "binding": "No atom of it is within bonding distance of the surface, and it has no ordinary hydrogen bond.", "distance_from_its_In_to_Al_ang": 3.41}}, "orbital_levels_from_the_vacuum_eV": {"about": "An empty level within 1.2 eV of the vacuum is left out.", "r²SCAN+rVV10": {"free_adsorbate": {"highest_filled": -6.04, "lowest_empty": -1.29}}}, "runs_below": "They are those on the slab with its adsorbate, and any that ran out of memory. The references' had like inputs, and are left out with their warnings. The first steps were stopped after six on purpose, which the DFT code can call a failure.", "run_times": ["relaxations with a learned potential, and not DFT (77 atoms): 28 s on one shared H100.", "search for poses with the learned potential PET-MAD-S 1.6.0 and D3 (77 atoms): 1,026 s on 16 vCPUs (Intel Xeon).", "r²SCAN+rVV10 first steps from several poses in the DFT code, 4 runs (77 atoms): 67 to 368 s each on 8 vCPUs (AMD EPYC).", "r²SCAN+rVV10 relaxation, 4 runs (77 atoms): 28 to 201 s each on 8 vCPUs (AMD EPYC).", "r²SCAN+rVV10 single point, 2 runs (77 atoms): 77 to 172 s each on 8 vCPUs (AMD EPYC, Intel Xeon).", "rev-vdW-DF2 relaxation, 2 runs (77 atoms): 97 to 162 s each on 8 vCPUs (AMD EPYC).", "rev-vdW-DF2 single point, 2 runs (77 atoms): 40 to 47 s each on 8 vCPUs (AMD EPYC).", "vdW-DF2 relaxation, 2 runs (77 atoms): 126 to 369 s each on 8 vCPUs (AMD EPYC).", "vdW-DF2 single point, 2 runs (77 atoms): 39 to 41 s each on 8 vCPUs (AMD EPYC)."]}